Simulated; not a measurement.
{"material": "amorphous SiO₂/largely crystalline HfO₂ with an oxide layer of 75% Lu and 25% Gd", "family": "dipole layers between amorphous silica and largely crystalline hafnia", "design": {"dopant": "Lu", "codopant": "Gd", "share": 25}, "added_cations_1e14_per_cm2": {"Gd": 1.81, "Lu": 5.44}, "method": "Learned potentials made this structure. NEP89 quenched the two films, and PET-MAD relaxed them, and then, with every mass set to 25 u, melted the middle of the stack at 5000 K, held it at 3200 K for 4.5 ps, cooled it to 1400 K in 9 ps and then to 100 K, and relaxed it. r²SCAN in VASP at 420 eV (PAW, Γ point, dipole correction) then relaxed it for up to 12 steps, towards 0.12 eV/Å. Atoms tagged 0 stayed where the potentials put them, and those tagged 2 moved as one body. A threshold shift is the vacuum step of a blank, which is the same stack with a layer of HfO₂, less this stack's. The learned potential is poor for open 4f shells, so it melted Y in place of Gd, and only the DFT relaxation tells the two apart. There Gd is trivalent, with its 4f electrons held in the core, so their levels are left out of the gap. Our DFT code has no PAW file of Eu, Gd or Yb with 4f in the core, so VASP calculated these cells. The undoped ones are our DFT code's.", "check_against_measurements": "This method missed its check: for six elements, differences between mean shifts were 0.32 V off, where 0.25 was allowed and predicting no change gives 0.44. That supports a large change's direction, and not its size. The other quantities are unchecked. Measured with Gd alone, in other stacks: about −0.35 V from a cap of unknown dose, though +0.11 V without the gate's silicon overlayer (Caraveo-Frescas et al., Applied Physics Letters, 2012). No measured shift was compared for Lu.", "limits": "There is no silicon channel, gate metal or fixed charge, and the layer was put at the interface by hand. The potentials have no explicit long-range electrostatics. PET-MAD's energies favour large dipoles more than r²SCAN's do, so it probably exaggerates differences between layers. The slab's free faces can set its gap. The melt's height is fixed by an assumed volume for each oxide, which the added thickness mostly repeats.", "note": "This is one small glass. Its step scatters from glass to glass by 0.6 to 1.2 V, depending on the layer, so only the mean of many is a prediction. A state's shares are of its weight inside VASP's PAW spheres, and another division would give other shares.", "zero_of_the_shifts": "The blank only adds HfO₂ to HfO₂, which should shift nothing, yet its vacuum step lies 0.26 ± 0.05 V from that of the stack with no layer, for an unknown cause. So the zero of these shifts is unsure by about that much, and those from the blank were mostly more negative than the measured ones.", "threshold_shift_of_all_cells_V": {"mean": -0.373, "standard_error": 0.072, "cells": 128, "mean_from_the_stack_with_no_layer": -0.108}, "r2SCAN": {"vacuum_step_hafnia_less_silica_eV": -1.387, "slab_gap_eV": 3.885, "highest_filled_state_shares": {"O": 0.94, "Si": 0.01, "Hf": 0.0, "Lu": 0.05, "Gd": 0.01}, "lowest_empty_state_shares": {"O": 0.14, "Si": 0.0, "Hf": 0.85, "Lu": 0.0, "Gd": 0.0}, "threshold_shift_V": -0.453, "largest_force_left_eV_per_angstrom": 0.974, "dopants": {"Gd": {"effective_coordination_number": 4.78, "oxygen_bond_angstrom": 2.289, "share_of_its_oxygens_on_Si": 0.6, "share_of_its_oxygens_on_Hf": 0.3}, "Lu": {"effective_coordination_number": 5.33, "oxygen_bond_angstrom": 2.188, "share_of_its_oxygens_on_Si": 0.44, "share_of_its_oxygens_on_Hf": 0.56}}, "Si_O_Si_bridges": 39, "oxygens_on_one_Si": 18, "O_O_bonds": 0}, "structure_from_the_learned_potentials": {"cell_angstrom": [10.5, 10.5, 29.0], "elements": "O Si O Si O O Si Si O Si O Si O O O O Si O O O O Si Si O O O Si O O O O O Si O O O O Si O O O O Si O O Si Si Si O O O Si O O Si O O O O O O Si Si O O O O O Si Si Si Si O Hf O O Hf O O O Hf Hf O O O Hf O Hf O Hf O O Hf O O O O Hf O O O O O Hf Hf O O Hf Hf O O Hf Hf O Hf O O Hf O O O O O O O O Hf O Hf O Hf O O O O O O Hf O O O Hf Hf Hf Lu Lu O Lu O O O Lu O O O Lu Gd O O O Lu O O Gd", "tags": "00111000011111000101011110011001010101110110101111110011011000000000001111222222211212111121222212111111212122222222212111122221112212121111211111111111111111111111", "positions_angstrom": [[10.264, 2.8, 5.36], [2.263, 7.018, 6.904], [2.383, 0.347, 14.959], [10.142, 0.538, 12.253], [3.339, 6.591, 11.059], [3.798, 2.827, 8.149], [10.419, 5.594, 7.4], [8.931, 3.667, 5.869], [3.517, 6.931, 5.901], [3.707, 10.386, 14.101], [3.597, 0.604, 9.536], [3.624, 2.198, 9.686], [8.026, 4.219, 11.573], [4.237, 8.643, 9.849], [2.628, 7.058, 8.485], [5.298, 7.05, 7.725], [6.586, 6.3, 8.317], [8.965, 1.671, 12.217], [7.691, 7.498, 8.382], [9.064, 6.886, 10.762], [1.378, 5.684, 6.721], [3.407, 5.916, 15.248], [9.676, 3.05, 16.377], [9.019, 2.527, 9.803], [0.226, 0.283, 10.761], [4.754, 1.205, 6.208], [3.985, 2.627, 6.545], [5.75, 10.499, 10.886], [5.023, 10.416, 15.019], [5.816, 10.239, 8.179], [1.142, 0.468, 5.99], [3.918, 0.791, 12.724], [9.658, 3.0, 8.43], [4.76, 6.88, 15.351], [2.437, 2.69, 5.996], [2.356, 2.796, 10.613], [10.167, 6.987, 8.176], [6.78, 5.276, 11.367], [2.308, 3.388, 13.207], [6.421, 1.467, 12.964], [7.506, 3.908, 5.082], [1.554, 8.478, 10.446], [4.894, 10.081, 9.581], [3.308, 9.922, 7.3], [0.123, 3.556, 11.647], [5.055, 7.336, 6.138], [0.471, 9.525, 9.804], [9.065, 7.505, 9.287], [6.458, 5.622, 9.792], [9.962, 2.593, 17.936], [9.454, 9.048, 9.552], [1.437, 2.679, 12.05], [1.452, 8.335, 6.396], [1.031, 9.946, 8.397], [2.915, 7.678, 9.96], [4.819, 2.439, 10.807], [5.306, 8.948, 5.914], [0.987, 1.312, 12.791], [5.488, 4.653, 12.068], [5.923, 6.235, 5.272], [10.247, 4.506, 8.582], [1.723, 9.815, 6.975], [6.281, 4.722, 5.844], [6.855, 5.044, 7.333], [4.933, 3.802, 5.916], [8.547, 2.899, 7.252], [9.44, 5.187, 6.179], [0.447, 2.175, 7.845], [0.943, 2.064, 6.275], [4.836, 10.209, 6.873], [5.287, 1.225, 11.906], [9.092, 3.049, 11.339], [0.652, 5.416, 20.287], [0.784, 9.41, 18.362], [0.639, 6.487, 23.854], [0.634, 8.929, 23.916], [9.388, 2.541, 23.493], [2.385, 6.536, 21.895], [4.134, 6.486, 23.852], [2.386, 1.289, 21.911], [2.385, 7.782, 23.484], [4.023, 4.194, 18.267], [5.749, 3.138, 18.023], [9.385, 9.261, 22.102], [9.426, 10.414, 18.335], [5.888, 2.541, 23.493], [4.008, 0.202, 20.289], [7.437, 4.217, 18.168], [0.248, 8.386, 16.626], [2.431, 6.838, 19.771], [5.882, 6.54, 21.895], [3.324, 8.842, 13.629], [0.638, 5.123, 22.377], [2.386, 4.007, 22.096], [7.636, 8.929, 23.917], [0.636, 3.685, 23.912], [7.87, 2.781, 19.532], [9.386, 7.785, 23.486], [5.906, 5.63, 18.035], [7.841, 7.923, 19.48], [7.698, 0.253, 20.24], [5.757, 0.253, 18.338], [3.939, 2.833, 19.825], [7.457, 9.662, 18.432], [4.136, 10.375, 22.393], [0.691, 0.131, 20.204], [9.388, 6.537, 21.898], [0.733, 4.148, 18.608], [7.637, 10.377, 22.396], [5.887, 4.011, 22.098], [7.637, 1.243, 23.87], [2.386, 2.538, 23.494], [0.636, 10.375, 22.394], [9.39, 4.007, 22.094], [7.639, 5.123, 22.375], [0.639, 1.242, 23.87], [4.134, 8.927, 23.914], [9.451, 1.441, 19.744], [4.137, 1.241, 23.869], [4.21, 7.988, 20.127], [4.192, 5.461, 20.06], [6.9, 6.643, 12.244], [2.301, 2.912, 17.865], [5.887, 9.265, 22.106], [7.64, 3.686, 23.908], [5.886, 1.293, 21.911], [5.885, 7.783, 23.484], [5.763, 8.25, 18.115], [10.201, 6.45, 16.049], [0.682, 2.716, 20.063], [4.136, 5.123, 22.377], [2.385, 9.262, 22.103], [7.561, 5.43, 20.165], [9.387, 1.288, 21.913], [2.543, 8.222, 18.268], [7.634, 6.488, 23.848], [3.499, 5.785, 13.616], [2.375, 1.559, 19.75], [0.444, 7.884, 19.638], [2.413, 0.2, 18.202], [4.135, 3.684, 23.91], [9.348, 6.626, 19.854], [4.134, 9.467, 18.708], [5.888, 6.803, 19.696], [6.591, 7.628, 16.109], [4.976, 7.37, 13.179], [2.293, 5.47, 18.32], [3.521, 4.67, 11.877], [10.338, 2.016, 15.365], [2.028, 6.752, 15.544], [7.558, 9.534, 16.453], [8.702, 7.712, 12.734], [8.292, 6.466, 16.088], [9.689, 9.733, 13.081], [3.52, 4.495, 16.058], [1.347, 8.623, 14.67], [1.966, 2.562, 15.409], [8.132, 3.486, 16.39], [9.517, 5.414, 18.251], [0.266, 4.362, 16.265], [5.879, 1.778, 19.786], [10.239, 7.156, 14.167], [6.855, 8.479, 13.971], [7.083, 0.089, 14.541]]}, "structure_after_r2SCAN": {"cell_angstrom": [10.5, 10.5, 29.0], "elements": "O Si O Si O O Si Si O Si O Si O O O O Si O O O O Si Si O O O Si O O O O O Si O O O O Si O O O O Si O O Si Si Si O O O Si O O Si O O O O O O Si Si O O O O O Si Si Si Si O Hf O O Hf O O O Hf Hf O O O Hf O Hf O Hf O O Hf O O O O Hf O O O O O Hf Hf O O Hf Hf O O Hf Hf O Hf O O Hf O O O O O O O O Hf O Hf O Hf O O O O O O Hf O O O Hf Hf Hf Lu Lu O Lu O O O Lu O O O Lu Gd O O O Lu O O Gd", "tags": "00111000011111000101011110011001010101110110101111110011011000000000001111222222211212111121222212111111212122222222212111122221112212121111211111111111111111111111", "positions_angstrom": [[10.264, 2.8, 5.36], [2.263, 7.018, 6.904], [2.843, 0.608, 14.78], [10.471, 0.666, 12.193], [3.53, 6.57, 10.826], [3.798, 2.827, 8.149], [10.419, 5.594, 7.4], [8.931, 3.667, 5.869], [3.517, 6.931, 5.901], [4.172, 10.778, 13.874], [3.626, 0.665, 9.605], [3.706, 2.272, 9.656], [8.261, 4.33, 11.578], [4.317, 8.721, 9.903], [2.628, 7.058, 8.485], [5.298, 7.05, 7.725], [6.586, 6.3, 8.317], [9.275, 1.772, 12.32], [7.691, 7.498, 8.382], [9.111, 6.798, 10.736], [1.378, 5.684, 6.721], [3.845, 6.583, 14.901], [10.206, 3.838, 15.815], [9.097, 2.531, 9.849], [0.332, 0.356, 10.666], [4.754, 1.205, 6.208], [3.985, 2.627, 6.545], [5.833, 10.631, 10.882], [5.54, 10.708, 14.709], [5.816, 10.239, 8.179], [1.142, 0.468, 5.99], [4.264, 1.416, 12.674], [9.658, 3.0, 8.43], [5.153, 7.595, 14.918], [2.437, 2.69, 5.996], [2.571, 2.981, 10.636], [10.167, 6.987, 8.176], [6.941, 5.289, 11.383], [2.49, 3.685, 13.169], [6.806, 1.985, 12.539], [7.506, 3.908, 5.082], [1.654, 8.523, 10.463], [4.942, 10.17, 9.608], [3.308, 9.922, 7.3], [0.297, 3.642, 11.616], [5.055, 7.336, 6.138], [0.52, 9.517, 9.812], [9.073, 7.484, 9.302], [6.518, 5.648, 9.815], [10.475, 3.473, 17.4], [9.503, 9.014, 9.649], [1.662, 2.882, 12.045], [1.452, 8.335, 6.396], [1.031, 9.946, 8.397], [2.997, 7.73, 9.904], [5.087, 2.608, 10.454], [5.306, 8.948, 5.914], [1.377, 1.386, 12.62], [5.731, 4.497, 12.053], [5.923, 6.235, 5.272], [10.247, 4.506, 8.582], [1.723, 9.815, 6.975], [6.281, 4.722, 5.844], [6.855, 5.044, 7.333], [4.933, 3.802, 5.916], [8.547, 2.899, 7.252], [9.44, 5.187, 6.179], [0.447, 2.175, 7.845], [0.943, 2.064, 6.275], [4.836, 10.209, 6.873], [5.569, 1.599, 11.675], [9.265, 3.13, 11.354], [1.085, 6.41, 19.611], [1.257, 10.317, 17.546], [1.157, 7.482, 23.155], [1.152, 9.924, 23.216], [9.907, 3.536, 22.794], [2.903, 7.531, 21.196], [4.653, 7.481, 23.153], [2.904, 2.284, 21.212], [2.903, 8.777, 22.785], [4.489, 5.09, 17.73], [6.279, 4.183, 17.49], [9.903, 10.256, 21.403], [9.918, 11.313, 17.648], [6.406, 3.536, 22.794], [4.492, 1.123, 19.558], [8.008, 5.144, 17.579], [0.656, 9.115, 15.991], [2.919, 7.864, 19.082], [6.401, 7.535, 21.196], [3.747, 9.363, 13.129], [1.156, 6.119, 21.678], [2.904, 5.002, 21.397], [8.155, 9.924, 23.218], [1.154, 4.681, 23.213], [8.393, 3.708, 18.942], [9.904, 8.78, 22.787], [6.705, 6.722, 17.301], [8.331, 8.904, 18.856], [8.204, 1.193, 19.562], [6.293, 1.226, 17.613], [4.463, 3.726, 19.248], [7.951, 10.579, 17.74], [4.654, 11.371, 21.694], [1.212, 1.081, 19.498], [9.907, 7.532, 21.199], [1.21, 5.076, 18.036], [8.155, 11.372, 21.697], [6.406, 5.007, 21.399], [8.156, 2.239, 23.171], [2.905, 3.534, 22.794], [1.154, 11.371, 21.695], [9.908, 5.002, 21.395], [8.158, 6.118, 21.676], [1.158, 2.237, 23.171], [4.652, 9.922, 23.215], [9.958, 2.335, 19.096], [4.656, 2.236, 23.17], [4.686, 8.952, 19.399], [4.787, 6.434, 19.365], [7.036, 6.65, 12.272], [2.767, 3.838, 17.427], [6.405, 10.26, 21.407], [8.158, 4.681, 23.209], [6.405, 2.288, 21.212], [6.404, 8.778, 22.785], [6.239, 9.219, 17.494], [10.692, 7.124, 15.461], [1.175, 3.686, 19.492], [4.654, 6.118, 21.678], [2.903, 10.257, 21.404], [8.111, 6.396, 19.513], [9.905, 2.283, 21.213], [3.039, 9.227, 17.566], [8.152, 7.484, 23.149], [3.898, 6.297, 13.314], [2.844, 2.492, 19.104], [0.952, 8.864, 18.91], [2.85, 1.25, 17.405], [4.654, 4.679, 23.21], [9.853, 7.623, 19.172], [4.64, 10.444, 17.96], [6.412, 7.789, 19.029], [7.0, 8.278, 15.609], [5.311, 7.869, 12.743], [2.788, 6.391, 17.776], [3.797, 4.836, 11.868], [10.862, 2.674, 14.952], [2.48, 7.42, 15.201], [8.136, 10.13, 15.856], [8.939, 7.658, 12.784], [8.772, 7.249, 14.911], [10.06, 9.912, 13.088], [4.095, 5.205, 15.724], [1.767, 9.139, 14.022], [2.526, 2.822, 15.322], [8.688, 4.357, 15.816], [9.958, 6.406, 17.53], [0.802, 5.115, 15.747], [6.408, 2.711, 19.104], [10.957, 7.474, 13.575], [7.195, 8.936, 13.396], [7.689, 0.509, 13.878]]}, "run_times": ["melt and quench of 2 cells with the learned potential PET-MAD, 64 runs (164 atoms): 4,223 to 5,994 s each on 4 vCPUs (AMD EPYC).", "r²SCAN relaxation in VASP, 128 runs (164 atoms): 2,207 to 19,687 s each on 16 vCPUs (AMD EPYC, Intel Xeon).", "HSE06 single point in VASP, 4 runs (164 atoms): 1,446 to 2,193 s each on 16 vCPUs (AMD EPYC)."]}